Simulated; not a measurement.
{"formula": "BaPdS2", "space_group": "Cmcm", "property": "point defect", "of": {"defect": "S vacancy"}, "method": {"name": "r²SCAN+rVV10 supercell at one k-point, searched from several starting structures in PBEsol, corrected for its size, and set against HSE06's band edges", "program": "VASP 6.6.1, with our DFT code for the band edges and the permittivity, and pydefect 0.10.1 for the correction", "known_error": "Seven anion vacancies' levels were 0.6 eV from measured ones on average; formation energies were 0.5 eV off for Schottky and Frenkel pairs, nearly all in halides, and a like calculation of neutral oxygen vacancies was 0.8 eV off."}, "notes": ["Charges from +2 to 0 were calculated, in a supercell of 48 atoms whose images lie 10.7 Å apart. There, at one mean-value k-point, away from Γ, VASP relaxed five defect structures with PBEsol, and then, with r²SCAN+rVV10, the best at each charge that the defect held. A relaxation stops, often at its first step in the second functional, once it is predicted to gain under 4 meV more in the first or 8 meV in the second, and that gain is counted. One that runs out of steps may have up to 50 meV left. The size correction (after Kumagai and Oba) uses a static permittivity of 10 to 27 by axis, from our DFT code's perturbation theory with r²SCAN. That functional gives this crystal a direct gap of only 0.32 eV, so the permittivity is a rough one, from a coarse k-mesh that avoids the points of high symmetry."], "caution": "Some of these results are doubtful; see the notes after them.", "values": {"host_band_gap_eV": 1.19, "stable_charges": [1, 0], "further_charges_may_be_stable": true, "transition_levels": [{"charges": "+1/0", "above_valence_band_eV": 0.56, "below_conduction_band_eV": 0.63}], "formation_energy_with_fermi_level_at_valence_band_top_eV": {"+1": 0.89, "0": 1.45}, "formation_energy_with_fermi_level_in_mid_gap_eV": 1.45, "growth_for_these_energies": {"favours_the_defect": "most", "chemical_potentials_from_elements_at_0_K_eV": {"S": -0.85}, "in_equilibrium_with": ["the phases into which the crystal would decompose, in its place", "solid PdS from the Materials Project", "solid Pd₁₆S₇ from the Materials Project"]}, "opposite_growth": {"chemical_potentials_from_elements_at_0_K_eV": {"S": -0.32}, "in_equilibrium_with": ["the phases into which the crystal would decompose, in its place", "solid BaS from the Materials Project", "solid PdS from the Materials Project", "solid BaPd₂S₄ from the Materials Project"], "adds_to_formation_energy_eV": 0.52}, "unpaired_electrons": {"+1": 1, "0": 0}, "capture_of_a_carrier": {"charge_before": 1, "captures": "electron", "zero_phonon_line_eV": 0.63, "relaxation_energy_eV": 0.33, "mean_phonon_energy_meV": 25, "huang_rhys_factor": 13.2, "classical_barrier_to_nonradiative_capture_eV": 0.07, "emission_peak_if_radiative_eV": null, "emission_width_at_300_K_eV": null}}, "structure": {"cell": {"a": 6.782, "b": 10.663, "c": 5.6}, "sites": [["Ba", "4c", 0, 0.3496, 0.25], ["Pd", "4a", 0, 0, 0], ["S", "8g", 0.2374, 0.0965, 0.25]], "relaxed_in": "r²SCAN+rVV10", "starting_structure": "a calculated one from the Materials Project"}, "ground_state": {"method": "r²SCAN+rVV10", "program": "our DFT code", "energy_above_hull_meV_per_atom": 15, "magnetic_order": "none"}, "notes_on_the_results": {"notes": ["Aligned by the mean electrostatic potential, HSE06's valence-band top lies 0.67 eV below r²SCAN+rVV10's, and its conduction-band bottom 0.24 eV above r²SCAN+rVV10's, whose gap is 0.28 eV with the supercell's settings. Unless it is said below, a deep level stays put while those edges move, so its depth changes by that edge's shift.", "It isn't clear whether one of its orbitals shifts with a band edge from r²SCAN to HSE06, which leaves its level (+2/+1) unsettled.", "At a charge of +2, its 2 nearest Pd (at first 2.37 Å away) move about 0.1 Å outwards. At a charge of +1, with one unpaired electron and 70% of the atoms' spin on two Pd and two S, its 2 nearest Pd (at first 2.37 Å away) move about 0.1 Å outwards. At a charge of 0, its 2 nearest Pd (at first 2.37 Å away) move about 0.05 Å outwards.", "These energies put the crystal 15 meV per atom above its competing phases of other formulas, which is within the functional's error, so it is taken as level with them, which narrows the chemical potentials' range or fixes them.", "At a charge of +1 the defect can capture an electron from the conduction-band bottom, which frees 0.63 eV. The atoms then move, by 2.8 amu^½ Å in mass-weighted distance, and give 0.33 eV to phonons, so the emission peaks at 0.30 eV. Of that relaxation, 0.16 eV is the correction for the cell's size, mostly for the ions' polarisation beyond it. The motion and its forces are only those within the cell. By the forces that set off that motion, the phonons' mean energy is 25 meV, and so the Huang–Rhys factor is 13. That makes the band 0.21 eV wide at half its height in the cold, and 0.32 eV at 300 K. The two states' parabolas cross 0.07 eV up, which is the classical barrier to capture without light. Any error in HSE06's gap passes into these energies. Stiff modes rule the phonons' mean energy, so the Huang–Rhys factor is a lower bound. By these energies so much of what the capture frees goes to phonons that it would hardly give light, so its peak and width are only for information. In our tests in GaN, this method's emission peaks were 0.15 to 0.9 eV too low.", "This method has missed carriers that trap themselves on low-spin Co in its oxides, so it may miss one on Pd here, and a level near a band edge may in truth be deeper. No run was made at a negative charge, since the search stops where PBEsol shows no level of the defect's own for more electrons, so such a state isn't ruled out.", "The energy at a charge of +2 turns on whether one of its orbitals shifts with a band edge from r²SCAN to HSE06, so neither that nor its levels are settled. Whether a charge more positive than +1 is stable isn't known, since that turns on an energy that this method can't give.", "These numbers aren't settled, and are only for information. With the Fermi level at the valence-band top, the formation energy came out at 0.66 eV at a charge of +2. Counted from the valence-band top, the runs put the level (+2/+1) at 0.23 eV.", "The level (+1/0) lies inside r²SCAN's own valence band, and would leave the gap if it moved with that edge to HSE06's.", "The remaining notes are on the crystal's structure and ground state.", "In r²SCAN+rVV10, a gap as narrow as this crystal's is often half the real one, or less."]}, "run_times": {"this_property": ["Our DFT code, r²SCAN single point, 2 runs (8 atoms): 9 s (48 k-points) and 11 s (192 k-points) on 4 vCPUs (AMD EPYC).", "Our DFT code, r²SCAN single point with band energies, 3 runs (8 atoms): from 6 s (105 k-points, bands at 4 k-points) to 20 s (120 k-points, bands at 108 k-points) on 4 vCPUs (AMD EPYC), summing to 37 s.", "Our DFT code, HSE06 single point with band energies (8 atoms, 105 k-points, bands at 1 k-point): 78 s on 16 vCPUs (AMD EPYC).", "Our DFT code, r²SCAN DFPT permittivity and Born charges with their ground state (8 atoms, 48 k-points): 3.3 min on 4 vCPUs (AMD EPYC).", "Our DFT code, r²SCAN DFPT Γ-point phonons with their ground state (8 atoms, 48 k-points): 5.0 min on 16 vCPUs (AMD EPYC).", "pydefect, finite-size charge corrections, 6 runs: 2 to 3 s each on 4 vCPUs (AMD EPYC), summing to 13 s.", "Its runs, timed or not, include those on the perfect crystal, and any on an element, but not those behind its hull of competing phases."]}}